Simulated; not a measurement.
{"subject": "Diffusion of one Ru adatom on W(110), with half a layer of O in threefold hollows (2×1)", "series": ["Adatoms on W(110), with half a layer of O in threefold hollows (2×1), in which the adatom changes"], "substrate": "The cell has W₆₄O₈ and one adatom, in 10.95 × 10.95 Å at 109°, and is 23.4 Å high. The slab was cut from the bulk crystal, with 4 atomic layers. The lowest 2 are held at the bulk's places. Its lattice constants are r²SCAN+rVV10's. The clean slab was relaxed in each semilocal method, also from one random shake, which found nothing lower by over 0.02 eV.", "method": {"r²SCAN+rVV10": "Plane-wave PAW in the DFT code, with a cutoff of 570 eV (the middle of a smooth one), 3 × 3 k-points centred on Γ, Gaussian smearing of 0.15 eV extrapolated to zero, and a dipole correction. Spin is collinear, with a free moment. Each site and saddle is converged to 0.03 eV/Å on DFT's own forces, and each saddle's DFT curvature along its path is negative or nearly zero, unless a doubt says otherwise. Forces had an SCF tolerance of 1e-6 eV an atom, which is looser than the default. Each energy had the default, and the program's search for lower electronic states.", "rev-vdW-DF2": "Converged in the same way in the same cell, with a cutoff of 510 eV. Its points began at r²SCAN+rVV10's, and it had no search of its own for other sites or paths.", "RPBE": "Converged in the same way in the same cell, with a cutoff of 510 eV. r²SCAN+rVV10's points didn't give its barriers, so it had a search of its own, from those paths.", "search": "The learned potential PET-MAD-S v1.6.0 and then PET-OMAD-S v1.0.0, corrected to this case's 82 r²SCAN+rVV10 points, proposed the structures. From 17 unlike places it found 8 sites and traced 34 paths between sites. Exchange with the surface's atoms isn't covered. Every energy here is DFT's, but which sites a saddle joins, and the stability of each point in other directions, rest on that corrected potential.", "left_out": "The energies have no zero-point or thermal part, and no spin–orbit coupling. The cell is neutral, and the surface has no defects but those named."}, "known_errors": ["Against 87 measured barriers on flat faces, mostly of metals, r²SCAN+rVV10's median error is 26% (0.08 eV), more often too high than too low, which misses our mark of 20%. Between cases that share an adatom or a substrate and differ by over 0.1 eV, it has the right order in 169 of 186 pairs, with a mean error of 47% of the mean difference. The measurements have errors too, and those of different laboratories sometimes differ severalfold. Only 9 of them aren't on metals (Ge(001), Si(001), TiO2(110), graphene), and there the median error is 31% (0.09 eV), or 26% in PBEsol.", "Against 26 measured adsorption energies of metal atoms, nearly all on metals, r²SCAN+rVV10's median error is 26% (0.53 eV; always guessing the measured median gives 15%), and it binds too strongly in 21. That misses our mark of 10%.", "A harder search from other starts, begun on another potential, was made for 19 random cases of this sort (4 slower ones, on the less symmetric faces above all, had not ended, and may do worse). It changed 1 of 18 barriers by over 0.03 eV (+0.12 eV), and 3 more had a value in only one of the searches. Rearranged structures are only met by chance, and it met one over 0.1 eV below the usual search's lowest in 4 of those cases. In one its lowest site was 0.1 eV (3%) lower.", "Thicker or wider slabs of this sort weren't tried with an adatom."], "meanings": "An adsorption energy is from the clean slab and the free atom, and is negative where the atom binds. A barrier for hopping is the highest saddle on the lowest route that was found from the adatom's lowest site to a copy of it, less that site's energy. A structure counts as rearranged, and not as a site, if an atom of the slab has left its place, or if the adatom lies over 2 Å below where it would touch the slab from above (by covalent radii).", "doubts": ["Some of these results are doubtful; see the notes after them."], "energies_eV": {"barrier for hopping, in the easiest direction": {"r²SCAN+rVV10": 1.088, "rev-vdW-DF2": 1.046, "RPBE": 1.015}, "barrier for hopping, in any other direction": {"r²SCAN+rVV10": 1.397, "rev-vdW-DF2": 1.336, "RPBE": 1.159}, "adsorption energy": {"r²SCAN+rVV10": -4.965, "rev-vdW-DF2": -5.481, "RPBE": -4.427}, "adsorption energy in the rearranged structure": {"r²SCAN+rVV10": -5.441}}, "agreement_between_methods": ["The barrier for hopping spans 0.073 eV among these 3 methods, or 7% of their mean size.", "The adsorption energy spans 1.054 eV among these 3 methods, or 21% of their mean size.", "They agree on the sign of each energy that more than one of them gives."], "rates_per_second": {"about": "At 25, 100, 250 and 400 °C, for crossing one copy of that saddle from the site that its barrier counts from, by transition-state theory with no tunnelling or recrossing. Every method takes r²SCAN+rVV10's prefactors, which treat the adatom alone, on a held slab, as a quantum harmonic oscillator. The prefactors haven't been checked against measurements, and an error of 0.1 eV in a barrier changes a rate 49-fold at 25 °C and 5.6-fold at 400 °C.", "hopping, in the easiest direction": {"prefactor": "4.6e12, 4.5e12, 4.5e12, 4.5e12 (from vibrations of 2.9, 4.4 and 7.1 THz at the site, and 4.0 and 5.1 THz across the saddle)", "r²SCAN+rVV10": "1.9e-6, 9.2e-3, 1.5e2, 3.2e4", "rev-vdW-DF2": "9.6e-6, 3.4e-2, 3.8e2, 6.6e4", "RPBE": "3.2e-5, 8.9e-2, 7.5e2, 1.1e5", "fastest_over_slowest": "17, 9.7, 5, 3.5"}, "hopping, in any other direction": {"prefactor": "2.9e12, 2.9e12, 2.9e12, 2.9e12 (from vibrations of 2.9, 4.4 and 7.1 THz at the site, and 4.5 and 7.2 THz across the saddle)", "r²SCAN+rVV10": "7.0e-12, 3.9e-7, 1.0e-1, 1.0e2", "rev-vdW-DF2": "7.5e-11, 2.6e-6, 3.9e-1, 2.9e2", "RPBE": "7.4e-8, 6.4e-4, 2.0e1, 6.0e3", "fastest_over_slowest": "1.1e4, 1.6e3, 2.0e2, 61"}}, "routes_in_r²SCAN+rVV10": {"barrier for hopping, in the easiest direction": "On the corrected potential the route has 2 moves, of 2.7 and 0.2 Å, and advances by (-0.9, 2.6) Å. A move of under 0.3 Å is the surface's own rearrangement, such as a dimer's flip.", "barrier for hopping, in any other direction": "On the corrected potential the route has 5 moves, of 2.0, 0.2, 0.9, 2.9 and 0.2 Å, and advances by (4.6, 2.6) Å. A move of under 0.3 Å is the surface's own rearrangement, such as a dimer's flip."}, "sites_and_saddles_in_r²SCAN+rVV10": {"lowest site": {"nearest_neighbours_A": "1 W at 2.29, 1 W at 2.53, 1 O at 2.68, 1 W at 2.71, 1 W at 2.73", "height_over_the_clean_slab's_outermost_atom_A": 0.6, "most_displaced_atom_of_the_slab": "O, by 0.19 Å", "adatom's_Bader_charge_e": -0.36, "adatom's_Hirshfeld_moment_muB": 0.0, "change_in_the_work_function_eV": -0.43, "atoms_around_the_adatom_A": "Ru 0.00 0.00 0.00; W 0.81 1.28 -1.72; W -1.05 -1.54 -1.70; O -2.55 -0.65 -0.53; W 1.61 -1.36 -1.71; W -1.88 1.05 -1.67; O 2.30 2.15 -0.57; O 3.12 -0.51 -0.57; O -1.54 -3.21 -0.59; O -3.30 2.02 -0.59; W -0.11 -0.14 -3.95; W 3.59 1.13 -1.75"}, "saddle of the hop in the easiest direction": {"energy_over_the_lowest_site_eV": 1.088, "nearest_neighbours_A": "1 W at 2.30, 1 W at 2.41", "height_over_the_clean_slab's_outermost_atom_A": 0.74, "most_displaced_atom_of_the_slab": "O, by 0.20 Å", "adatom's_Bader_charge_e": -0.22, "adatom's_Hirshfeld_moment_muB": 0.99, "cell's_moment_muB": 1.11, "change_in_the_work_function_eV": -0.42, "adatom's_rough_share_of_the_motion_along_the_path": 0.92, "atoms_around_the_adatom_A": "Ru 0.00 0.00 0.00; W 1.25 0.14 -1.93; W -1.55 -0.03 -1.84; O -2.12 -1.78 -0.69; O 2.74 0.99 -0.72; O -2.98 0.92 -0.74; W -0.60 -2.59 -1.84; W 0.22 2.65 -1.87; W 2.05 -2.46 -1.89; O 3.51 -1.66 -0.73; O 1.69 3.51 -0.73; W -2.41 2.57 -1.87"}, "saddle of the hop in another direction": {"energy_over_the_lowest_site_eV": 1.397, "nearest_neighbours_A": "1 W at 2.29, 1 W at 2.36", "height_over_the_clean_slab's_outermost_atom_A": 0.67, "most_displaced_atom_of_the_slab": "O, by 1.58 Å, with its neighbours 1 W at 1.91, 1 W at 2.11 Å", "adatom's_Bader_charge_e": -0.17, "adatom's_Hirshfeld_moment_muB": 0.0, "change_in_the_work_function_eV": -0.29, "adatom's_rough_share_of_the_motion_along_the_path": 0.82, "atoms_around_the_adatom_A": "Ru 0.00 0.00 0.00; W 0.41 -1.40 -1.77; W -0.39 1.37 -1.88; O -2.47 -0.10 -0.32; O -1.74 2.31 -0.67; O -0.07 -3.09 -0.66; W 2.21 1.35 -1.84; W -2.42 -1.32 -1.78; W 3.04 -1.25 -1.81; W -3.23 1.26 -1.74"}, "other site 1": {"energy_over_the_lowest_site_eV": 0.102, "nearest_neighbours_A": "1 W at 2.36, 1 W at 2.40, 1 W at 2.77, 1 W at 2.82", "height_over_the_clean_slab's_outermost_atom_A": 0.65, "most_displaced_atom_of_the_slab": "O, by 1.15 Å, with its neighbours 1 W at 1.92, 1 W at 2.09, 1 W at 2.24 Å", "adatom's_Bader_charge_e": -0.47, "adatom's_Hirshfeld_moment_muB": 0.0, "change_in_the_work_function_eV": -0.49, "atoms_around_the_adatom_A": "Ru 0.00 0.00 0.00; W -0.89 -1.35 -1.71; W 0.83 1.38 -1.78; W 1.71 -1.25 -1.78; W -1.84 1.26 -1.73; O 3.20 -0.44 -0.64; O 2.36 2.20 -0.63; O -1.43 -3.03 -0.64; O -3.37 0.06 -0.62; O -3.09 2.39 -0.61; W -0.02 -0.02 -4.00"}, "other site 2": {"energy_over_the_lowest_site_eV": 1.19, "nearest_neighbours_A": "1 O at 1.88, 1 O at 2.03, 1 W at 2.52, 1 W at 2.56, 1 W at 2.61", "height_over_the_clean_slab's_outermost_atom_A": 0.73, "most_displaced_atom_of_the_slab": "O, by 1.07 Å, with its neighbours 1 Ru at 1.88, 1 W at 2.02, 1 W at 2.19 Å", "adatom's_Bader_charge_e": 0.27, "adatom's_Hirshfeld_moment_muB": 0.97, "cell's_moment_muB": 0.98, "change_in_the_work_function_eV": -0.42, "atoms_around_the_adatom_A": "Ru 0.00 0.00 0.00; O 0.60 -1.77 -0.23; O 0.00 1.92 -0.65; W 1.37 0.89 -1.92; W -1.48 0.88 -1.89; W -0.62 -1.74 -1.83; W 2.18 -1.83 -1.75; W 0.46 3.43 -1.92; W 0.41 -0.47 -4.06; O 1.80 -3.61 -0.76; W -3.23 -1.82 -1.88"}, "rearranged structure": {"energy_over_the_lowest_site_eV": -0.476, "nearest_neighbours_A": "1 W at 2.37, 1 W at 2.40, 1 W at 2.75", "height_over_the_clean_slab's_outermost_atom_A": 0.64, "most_displaced_atom_of_the_slab": "O, by 2.60 Å, with its neighbours 1 W at 2.00, 1 W at 2.08, 1 W at 2.09 Å", "adatom's_Bader_charge_e": -0.48, "adatom's_Hirshfeld_moment_muB": 0.0, "change_in_the_work_function_eV": -0.38, "atoms_around_the_adatom_A": "Ru 0.00 0.00 0.00; W -0.94 -1.33 -1.73; W 0.84 1.38 -1.77; W 1.74 -1.21 -1.75; W -1.82 1.24 -1.85; O 3.21 -0.34 -0.60; O 2.31 2.26 -0.61; O -1.42 -3.04 -0.62; O -3.14 2.17 -0.61; W 0.00 -0.01 -4.01"}}, "in_the_other_searches": {"RPBE": {"lowest site": {"nearest_neighbours_A": "1 W at 2.33, 1 W at 2.55, 1 O at 2.73, 1 W at 2.73", "size_of_the_adatom's_moment_muB": 0.0}, "saddle of the easiest hop": {"nearest_neighbours_A": "1 W at 2.30, 1 W at 2.44", "size_of_the_adatom's_moment_muB": 0.0}}}, "clean_surface": {"work_function_eV": {"r²SCAN+rVV10": 5.13, "rev-vdW-DF2": 5.33, "RPBE": 5.0}, "top_layer's_d_band_centre_from_the_Fermi_level_eV": {"r²SCAN+rVV10": {"W": -0.15}}}, "free_atom": {"moment_muB": {"r²SCAN+rVV10": 4.0, "rev-vdW-DF2": 4.0, "RPBE": 4.0}}, "notes_on_the_results": {"doubts": ["The search in RPBE ended with a site or path that DFT hadn't converged and that might change a barrier.", "In RPBE the routes are those of an earlier round of the search. The last round's corrected potential lost one of them, or put its site or top at a point that DFT hadn't converged, within 0.1 eV.", "The search met a structure in which the atom has gone beneath the surface, or displaced or reacted with its atoms, and which is 0.48 eV lower in r²SCAN+rVV10 and 0.55 eV lower in RPBE. So any barriers are those of a metastable adatom, and the barrier to that structure, which wasn't calculated, may be lower.", "The separate search in RPBE gave a lower barrier for hopping in any other direction. Its saddle isn't quite r²SCAN+rVV10's, so the difference may be a missed path's, and not the functional's."]}, "run_times": ["r²SCAN+rVV10 relaxation of a clean slab (72 atoms): 1,171 s on 16 vCPUs (AMD EPYC).", "search for sites and paths on the learned potential PET-MAD-S v1.6.0 (73 atoms): 2,440 s on 8 vCPUs (AMD EPYC).", "r²SCAN+rVV10 single points that steer the search in the DFT code, 18 runs (73 atoms): 129 to 1,128 s each on 16 vCPUs (AMD EPYC, Intel Xeon).", "search for sites and paths on the learned potential PET-OMAD-S v1.0.0, corrected to the DFT points so far, 9 runs (73 atoms): 311 to 1,017 s each on 16 vCPUs (AMD EPYC, Intel Xeon).", "r²SCAN+rVV10 points that settle a minimum, and its search for lower states, in the DFT code, 4 runs (73 atoms): 749 to 1,967 s each on 16 vCPUs (AMD EPYC, Intel Xeon).", "r²SCAN+rVV10 points that settle a saddle, and its search for lower states, in the DFT code, 8 runs (73 atoms): 1,033 to 2,481 s each on 16 vCPUs (AMD EPYC, Intel Xeon).", "r²SCAN+rVV10 single point of a clean slab, with the search for lower states, in the DFT code (72 atoms): 992 s on 16 vCPUs (AMD EPYC).", "r²SCAN+rVV10 states of a free atom in the DFT code (1 atoms): 60 s on 8 vCPUs (AMD EPYC).", "r²SCAN+rVV10 single points for the adatom's vibrations in the DFT code, 3 runs (73 atoms): 688 to 1,149 s each on 16 vCPUs (Intel Xeon).", "rev-vdW-DF2 relaxation of a clean slab, 2 runs (72 atoms): 103 to 569 s each on 16 vCPUs (AMD EPYC, Intel Xeon).", "rev-vdW-DF2 single point of a clean slab, with the search for lower states, in the DFT code (72 atoms): 304 s on 16 vCPUs (AMD EPYC).", "rev-vdW-DF2 states of a free atom in the DFT code (1 atoms): 30 s on 8 vCPUs (AMD EPYC).", "rev-vdW-DF2 points that settle a minimum, and its search for lower states, in the DFT code, 2 runs (73 atoms): 322 to 381 s each on 16 vCPUs (AMD EPYC).", "rev-vdW-DF2 points that settle a saddle, and its search for lower states, in the DFT code, 4 runs (73 atoms): 486 to 1,213 s each on 16 vCPUs (AMD EPYC, Intel Xeon).", "RPBE relaxation of a clean slab, 2 runs (72 atoms): 90 to 520 s each on 16 vCPUs (AMD EPYC, Intel Xeon).", "RPBE single point of a clean slab, with the search for lower states, in the DFT code (72 atoms): 565 s on 16 vCPUs (AMD EPYC).", "RPBE states of a free atom in the DFT code (1 atoms): 18 s on 8 vCPUs (AMD EPYC).", "RPBE points that settle a minimum, and its search for lower states, in the DFT code, 3 runs (73 atoms): 371 to 770 s each on 16 vCPUs (AMD EPYC, Intel Xeon).", "RPBE points that settle a saddle, and its search for lower states, in the DFT code, 8 runs (73 atoms): 226 to 1,660 s each on 16 vCPUs (AMD EPYC, Intel Xeon).", "RPBE single points that steer the search in the DFT code, 8 runs (73 atoms): 53 to 337 s each on 16 vCPUs (AMD EPYC, Intel Xeon)."]}